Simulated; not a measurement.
{"formula": "BaPt3Al5", "space_group": "Cmcm", "property": "optical response and colour of a metal", "method": {"name": "r²SCAN", "program": "dft", "known_error": "In our tests on 21 metals, its reflectance near 633 nm missed the measured one by 4 percentage points in the median, but by 19 to 28 in copper, TiN and AuAl₂, and in an earlier test by 38 in VN."}, "notes": ["The spectrum is that of independent particles, without local fields or spin–orbit coupling. The free electrons' damping isn't calculated, but taken as 0.1 eV. The transitions between bands are smeared by 0.1 eV, and their lifetimes, which would smooth peaks and dips, are left out.", "A reflectance is a flat surface's at normal incidence, and the colour is that of its mirror reflection in daylight. They and ε are means over polarisations. The film is free-standing and has that mean ε, and the sunlight is AM1.5G. The sphere is far smaller than the wavelength, and a value for a range is a mean over photon energy. The dip is the lowest clear local minimum from 390 to 750 nm, and its place is only rough.", "The lowest plasmon is taken as the first energy at which ε₁ rises through zero with an ε₂ under 2, or under 5 if that zero is sharp. The strongest peak of energy loss can lie far higher. Over 8 eV ε₁ often grazes zero, so the plasmon can be many eV wide, and another zero could have counted. Its energy hasn't been tested against measurement."], "values": {"unscreened_plasma_energy_of_free_electrons_eV": 4.38, "least_unscreened_plasma_energy_over_polarisations_eV": 2.4, "polarisation_of_plasmon_and_onset": "along a", "lowest_plasmon_eV": 13.09, "interband_onset_eV": null, "reflectance_percent": {"450 nm": 40, "550 nm": 52, "633 nm": 66, "650 nm": 67}, "permittivity_at_633_nm": {"ε1": -8.4, "ε2": 11}, "dip_in_reflectance": {"wavelength_nm": 390, "reflectance_percent": 39}, "interband_ε2": {"0.5 eV": 65, "0.75 eV": 47, "1 eV": 34, "1.25 eV": 25, "1.5 eV": 21, "2 eV": 9.7, "3 eV": 9.1, "5 eV": 5.7}, "plasmonic_quality_−ε1/ε2_at_633_nm": 0.8, "colour_CIELAB": {"L*": 78, "a*": 6, "b*": 15, "C*": 16}, "sunlight_absorbed_by_an_opaque_piece_percent": 38, "daylight_through_a_10_nm_film_percent": 42, "width_of_hyperbolic_range_eV": 0.0, "absorption_of_a_small_sphere_in_water_um2_per_um3": {"400 to 700 nm": 25, "700 to 1350 nm": 4.6}, "mean_interband_ε2_from_800_to_2500_nm": 36}, "structure": {"cell": {"a": 4.167, "b": 12.948, "c": 12.849}, "sites": [["Ba", "4c", 0, 0.1684, 0.25], ["Pt", "4c", 0, 0.8892, 0.25], ["Pt", "8f", 0, 0.3883, 0.5339], ["Al", "4a", 0, 0, 0], ["Al", "8f", 0, 0.1989, 0.562], ["Al", "8f", 0, 0.4466, 0.1491]], "relaxed_in": "r²SCAN", "starting_structure": "a calculated one from the Alexandria database"}, "ground_state": {"method": "r²SCAN", "program": "dft", "energy_above_hull_meV_per_atom": 7, "magnetic_order": "none"}, "notes_on_the_results": {"notes": ["The free electrons' plasma energy is 4.38 eV (5.8 along a, 2.4 along b and 4.2 along c). The plasmon is given for light polarised along a, where the crystal conducts best. That polarisation's ε₁ first rises through zero at 2.64 eV, but with an ε₂ of 6.9 that is too damped to count as a plasmon. The lowest zero that is sharp, or has little loss, is the plasmon at 13.09 eV.", "For light polarised along a, the ε₂ of the transitions between bands is already over 1 at 0.3 eV, the lowest energy that is looked at, so no onset is given. A clear window, in which it stays under 1 just above the plasmon, is looked for only where the plasmon lies under 5 eV.", "At 633 nm, by axis, ε is −10 + 7.3i along a, −5.9 + 14i along b and −9.0 + 10i along c. Depending on the polarisation, it reflects 73% along a, 58% along b and 66% along c, a contrast of 15 points.", "The absorption of a small sphere of it in water has no strong, clear peak between 0.5 and 5 eV, but rises to 86 μm² per μm³ by 5 eV. The sphere's plasmon needs ε₁ near −3.5 and a small ε₂.", "From 6.48 eV to 8 eV, the highest that is looked at, ε₁ is negative for one polarisation and positive for another, and that is the widest of several such stretches. But to count as hyperbolic it has to be larger in size than ε₂ in both, and no such range is 0.05 eV wide. Within that stretch it comes nearest at 6.83 eV, where ε is 0.05 + 3.8i along a, −0.34 + 4.1i along b and 0.34 + 4.1i along c."]}, "run_times": {"this_property": ["r²SCAN single point with independent-particle optics (18 atoms, 192 k-points, 222 bands, k·p interpolation between the k-points): 94 s on 16 vCPUs (AMD EPYC)."]}}